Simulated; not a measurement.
{"series": "The size of Ta on a site of Co in metals", "what_changes": "the host", "about": "These values are gathered from the members' own records, and the series may have further members that aren't given here. A pair of members is compared in the methods that have both. The methods disagree on it if two put it in opposite orders, each by more than any stated margin, and it's otherwise too close to tell if one is within that margin. Signs are counted likewise. A percentage is null where the mean size is within the margin. Agreement between methods doesn't show that they're right.", "quantities": [{"quantity": "the relaxation volume, in Å³", "methods_and_checks": ["Plane-wave PAW DFT, from supercells' stresses, with each method on its own lattice. On about 4×4×4 k-points the main method (PBEsol, or RPBE in Fe, Co and Ni) missed 63 measured volumes of solutes and vacancies in elemental metals by just over 25% of their mean size on average, with every clear sign right, which narrowly fails a mark that was set beforehand. It was worst in iron and for both vacancies that were checked, whose contractions came out about twice the measured ones. No compound was checked. The series' departures from straight lines depend on the k-mesh, and are unsure."], "members": [{"member": "B20 CoSi", "PBEsol": 13.1, "r²SCAN": 14.6, "RPBE": 13.9}, {"member": "fluorite-type CoSi2", "PBEsol": 12.5, "r²SCAN": 13.1, "RPBE": 13.5}], "agreement": {"margin": 0.7, "all methods": {"on_each_member's_sign": {"agree": 2, "disagree": 0}, "on_each_pair's_order": {"agree": 0, "disagree": 0, "too_close_to_tell": 1}}, "r²SCAN against PBEsol": {"on_each_member's_sign": {"agree": 2, "disagree": 0}, "on_each_pair's_order": {"agree": 0, "disagree": 0, "too_close_to_tell": 1}, "mean_difference": 1.05, "mean_absolute_difference_as_percent_of_the_mean_size": 8.2, "mean_absolute_difference_in_changes_between_members_as_percent_of_their_mean_size": null}, "RPBE against PBEsol": {"on_each_member's_sign": {"agree": 2, "disagree": 0}, "on_each_pair's_order": {"agree": 0, "disagree": 0, "too_close_to_tell": 1}, "mean_difference": 0.9, "mean_absolute_difference_as_percent_of_the_mean_size": 7.0, "mean_absolute_difference_in_changes_between_members_as_percent_of_their_mean_size": null}}}]}